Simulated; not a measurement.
{"formula": "Sc4GeAs3", "space_group": "Pm-3m", "property": "optical response and colour of a metal", "method": {"name": "r²SCAN", "program": "dft", "known_error": "In our tests on 21 metals, its reflectance near 633 nm missed the measured one by 4 percentage points in the median, but by 19 to 28 in copper, TiN and AuAl₂, and in an earlier test by 38 in VN."}, "notes": ["The spectrum is that of independent particles, without local fields or spin–orbit coupling. The free electrons' damping isn't calculated, but taken as 0.1 eV. The transitions between bands are smeared by 0.1 eV, and their lifetimes, which would smooth peaks and dips, are left out.", "A reflectance is a flat surface's at normal incidence, and the colour is that of its mirror reflection in daylight. They and ε are means over polarisations. The film is free-standing and has that mean ε, and the sunlight is AM1.5G. The sphere is far smaller than the wavelength, and a value for a range is a mean over photon energy. The dip is the lowest clear local minimum from 390 to 750 nm, and its place is only rough.", "The lowest plasmon is taken as the first energy at which ε₁ rises through zero with an ε₂ under 2, or under 5 if that zero is sharp. The strongest peak of energy loss can lie far higher. Over 8 eV ε₁ often grazes zero, so the plasmon can be many eV wide, and another zero could have counted. Its energy hasn't been tested against measurement."], "values": {"unscreened_plasma_energy_of_free_electrons_eV": 3.53, "lowest_plasmon_eV": 17.1, "interband_onset_eV": null, "reflectance_percent": {"450 nm": 40, "550 nm": 37, "633 nm": 37, "650 nm": 37}, "permittivity_at_633_nm": {"ε1": 5.3, "ε2": 10}, "dip_in_reflectance": {"wavelength_nm": 600, "reflectance_percent": 36}, "interband_ε2": {"0.5 eV": 27, "0.75 eV": 26, "1 eV": 14, "1.25 eV": 12, "1.5 eV": 11, "2 eV": 10, "3 eV": 12, "5 eV": 6.8}, "colour_CIELAB": {"L*": 67, "a*": 1, "b*": -3, "C*": 3}, "sunlight_absorbed_by_an_opaque_piece_percent": 56, "daylight_through_a_10_nm_film_percent": 39, "absorption_of_a_small_sphere_in_water_um2_per_um3": {"400 to 700 nm": 14, "700 to 1350 nm": 9.2}, "mean_interband_ε2_from_800_to_2500_nm": 18}, "structure": {"cell": {"a": 5.486}, "sites": [["Sc", "1a", 0, 0, 0], ["Sc", "3c", 0, 0.5, 0.5], ["Ge", "1b", 0.5, 0.5, 0.5], ["As", "3d", 0.5, 0, 0]], "relaxed_in": "r²SCAN", "starting_structure": "a calculated one from the Alexandria database"}, "ground_state": {"method": "r²SCAN", "program": "dft", "energy_above_hull_meV_per_atom": 72, "magnetic_order": "none"}, "notes_on_the_results": {"notes": ["The mean ε₁ first rises through zero at 1.19 eV, but with an ε₂ of 14 that is too damped to count as a plasmon. The lowest zero that is sharp, or has little loss, is the plasmon at 17.10 eV.", "Up to 8 eV, the mean ε₂ of the transitions between bands has local peaks of 30 at 0.6 eV, 13 at 3.1 eV and 7.8 at 6.8 eV. It is already over 1 at 0.3 eV, the lowest energy that is looked at, so no onset is given. A clear window, in which it stays under 1 just above the plasmon, is looked for only where the plasmon lies under 5 eV.", "The absorption of a small sphere of it in water has no strong, clear peak between 0.5 and 5 eV, but rises to 71 μm² per μm³ by 5 eV. The sphere's plasmon needs ε₁ near −3.5 and a small ε₂."]}, "run_times": {"this_property": ["r²SCAN single point with independent-particle optics (8 atoms, 500 k-points, 120 bands, k·p interpolation between the k-points): 40 s on 4 vCPUs (AMD EPYC)."]}}